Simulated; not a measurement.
{"formula": "AlP", "space_group": "F-43m", "property": "sound speeds, the Debye temperature, and rough estimates of the thermal conductivity", "method": {"name": "Christoffel's equation for sound, starting from the crystal as relaxed in rVV10", "program": "VASP 6.6.1", "run_in": "rVV10", "by_quantity": ["Debye temperature, longitudinal speed of sound, transverse speed of sound: rVV10, from the elastic constants"], "in_general": "The elastic constants, from strained cells in the ground state's own method, give the speeds and the Debye temperature. Cahill's model gives the conductivity of a glass, and Slack's formula a rough one for the crystal, with no scattering calculated and the anharmonicity guessed from Poisson's ratio. In our test on 51 measured crystals, with r²SCAN's elastic constants, Slack's was typically off by a factor of 2.6, either way. The ground state's own program gives the stresses. Our own scripts fit the elastic constants to them, and apply the published formulas."}, "structure": {"cell": {"a": 5.52}, "sites": [["Al", "4a", 0, 0, 0], ["P", "4c", 0.25, 0.25, 0.25]], "relaxed_in": "rVV10", "starting_structure": "a measured one from the Crystallography Open Database"}, "values": {"longitudinal_sound_speed_of_a_polycrystal_in_km/s": 7.98, "shear_sound_speed_of_a_polycrystal_in_km/s": 4.59, "Debye_mean_of_the_sound_speeds_in_km/s": 5.05, "highest_sound_speed_in_any_direction_in_km/s": 8.48, "lowest_sound_speed_in_any_direction_in_km/s": 3.78, "acoustic_impedance_of_a_polycrystal_in_MRayl": 18.3, "Debye_temperature_from_the_elastic_constants_in_K": 545, "least_lattice_thermal_conductivity_at_300_K_by_Cahill's_model_in_W/(m_K)": 1.03, "lattice_thermal_conductivity_at_300_K_by_Slack's_formula_in_W/(m_K)": 37.8}, "notes_on_the_results": {"notes": ["Sound, from the elastic constants by VASP's rVV10: in a polycrystal 7.98 km/s lengthwise and 4.59 in shear, from a bulk modulus of 81.4 GPa, a shear modulus of 48.1 GPa and a density of 2.29 g/cm³. Its acoustic impedance is 18.3 MRayl.", "The three waves' speeds in km/s are 7.39, 5.22 and 5.22 along a. Over all directions they range from 3.78 to 8.48.", "Debye temperature: 545 K, from a mean speed of 5.05 km/s, which is over the single crystal's directions and weights the slowest waves most.", "Cahill's model gives 1.03 W/(m K) at 300 K for the conductivity that its lattice would have as a glass, which is roughly the least that it could have.", "Slack's formula gives 38 W/(m K) at 300 K, for 2 atoms in the primitive cell and a Grüneisen parameter of 1.52, which is only guessed from Poisson's ratio, 0.25. No scattering of phonons was calculated."]}, "run_times": {"this_calculation": ["The learned potential PET-OMat, finite-difference Hessian to precondition DFT's relaxation, 2 runs (2 atoms): 7 to 8 s each on 4 vCPUs (AMD EPYC).", "VASP, rVV10 relaxation in a fixed cell for the elastic constants, 2 runs (2 atoms, 432 k-points, 2 steps): 14 to 17 s each on 16 vCPUs (AMD EPYC).", "Together these used 9.3 vCPU-minutes."]}}